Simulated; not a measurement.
{"formula": "KMnPuCl6", "space_group": "P-31c", "property": "Bader charges", "method": {"name": "r²SCAN+U (U = 1.7 eV on Mn and 1 eV on Pu), with Bader's analysis of the density", "program": "our DFT code", "known_error": "In our tests on over 100 crystals, our DFT code's and VASP's mean charges of an element differed by 0.01 e in the median, and by about 0.3 e at most, in perchlorates, where our DFT code's match a calculation with all the electrons."}, "notes": ["A Bader charge is not an oxidation state: in a salt it's usually smaller, and in an alloy it also counts how the atoms share the space.", "Our own script averages the atoms' charges, and gives any maximum of the density on a bond between two like atoms of a non-metal or metalloid to those atoms.", "The values leave out spin–orbit coupling.", "The remaining notes are on the crystal's structure and ground state.", "In our tests on five chlorides and bromides, the gap in r²SCAN with a U was up to 1.5 eV too narrow.", "With spin–orbit coupling a gap in r²SCAN+U is usually too narrow, so it needn't be nearer the real one than the gap without.", "r²SCAN+U can choose the wrong magnetic order, or give one to a crystal that really has none."], "caution": "The crystal's structure or ground state is in some doubt; see the notes after the results.", "values": {"mean_charges_e": {"K": 0.89, "Mn": 1.47, "Pu": 2.08, "Cl": -0.74}, "mean_basin_volumes_Å3": {"K": 22.5, "Mn": 11.4, "Pu": 20.7, "Cl": 35.2}}, "structure": {"cell": {"a": 6.896, "c": 13.424}, "sites": [["K", "2b", 0, 0, 0], ["Mn", "2c", "1/3", "2/3", 0.25], ["Pu", "2d", "2/3", "1/3", 0.25], ["Cl", "12i", 0.02, 0.3759, 0.1398]], "relaxed_in": "r²SCAN+U (U = 1.7 eV on Mn and 1 eV on Pu)", "starting_structure": "a calculated one from the Alexandria database"}, "ground_state": {"method": "r²SCAN+U", "program": "our DFT code", "energy_above_hull_meV_per_atom": 23, "magnetic_order": "antiferromagnetic"}, "notes_on_the_results": {"notes": ["The basins leave out 4% of the cell, where the density is under 0.001 electrons per bohr³.", "The remaining notes are on the crystal's structure and ground state.", "The ground state's moments on plutonium are the spins alone, without the orbital moments that spin–orbit coupling brings. The real moments on plutonium, and their order, may be quite different, or they may vanish.", "An order of the f orbitals strains the crystal by up to 0.2% and shifts atoms by up to 0.02 Å, which is averaged out in the structure that is given."]}, "run_times": {"this_property": ["Our DFT code, r²SCAN+U single point with Bader charges (18 atoms, 75 k-points, spin-polarised): 1.7 min on 16 vCPUs (Intel Xeon)."]}}